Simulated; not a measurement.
{"formula": "Tb2Ru2O7", "space_group": "Fd-3m", "property": "phonon spectrum", "method": {"name": "harmonic phonons by finite displacements in r²SCAN", "program": "Our DFT code for the forces and phonopy 4.13 for the interpolation, with our own scripts for the force constants and sums", "known_error": "In our tests of r²SCAN on magnetic insulators, mostly with a U, the highest optical frequency at Γ, without any longitudinal shift, was typically 1% from the measured one and at worst 35% (17 crystals), and the entropy, which lacks the spins' part, up to 22% too low (4)."}, "notes": ["The force constants are from frozen waves at 4 distinct wavevectors, on a superlattice that is at least 14 Å across.", "The k-mesh stands for a supercell 43 Å across, and not the 48 or more that we aim at in a metal, to keep within our limits on one calculation's memory and time.", "Its magnetic state has less symmetry than its space group, as has any distortion that comes with it, which can split modes, and where it makes two kinds of one named point, the softer is listed.", "The sums over the modes are given whether or not the crystal survives to each temperature, and leave out anharmonicity, thermal expansion and the spins' part.", "The sums also lack the part of the 4f electrons that are held in the core.", "An instability between the calculated wavevectors could be missed, as could a weak one to a uniform strain.", "The Debye temperature is that of a Debye spectrum with the same mean frequency, and can lie far from the usual one, which rests on the sound waves.", "The dispersion's lines are in the reciprocal axes of the conventional cell, and run from Γ up to the wave that doubles the primitive cell. A point with * is interpolated, which is least sure for the lowest branches, and can make a real mode imaginary. The moments make some equivalent directions unlike. Each line is only one of those, and its indices don't say which. Without the LO–TO splitting, its longitudinal modes may be too low at ζ = 0, and any interpolated point is less sure.", "Our tests of these vibrations against measurement had no crystal with a partly filled 4f shell in the core.", "The remaining notes are on the crystal's structure and ground state.", "Tb is calculated as trivalent, with its 4f electrons held in the core, so their moment and levels are left out. Its PAW file is pslibrary's, regenerated with an added f projector that was set by agreement with VASP.", "Tb's filled 4f level can really lie above the anions' bands, and narrow the gap greatly.", "r²SCAN can choose the wrong magnetic order, or give one to a crystal that really has none."], "caution": "Some of these results are doubtful; see the notes after them.", "structure": {"origin_choice": 2, "cell": {"a": 10.173}, "sites": [["Tb", "16c", 0, 0, 0], ["Ru", "16d", 0.5, 0.5, 0.5], ["O", "8a", 0.125, 0.125, 0.125], ["O", "48f", 0.4143, 0.125, 0.125]], "relaxed_in": "r²SCAN", "starting_structure": "a calculated one from the Materials Project"}, "values": {"has_imaginary_modes": false, "highest_frequency_cm-1": 706, "optical_frequencies_at_gamma_cm-1": [60, 60, 62, 90, 91, 111, 113, 113, 141, 143, 143, 182, 185, 185, 225, 227, 241, 241, 242, 243, 260, 260, 265, 290, 314, 316, 318, 318, 326, 326, 331, 339, 339, 362, 375, 403, 406, 406, 422, 429, 429, 440, 472, 476, 482, 482, 486, 514, 535, 547, 547, 565, 565, 575, 576, 579, 579, 612, 618, 618, 689, 689, 691], "frequencies_at_zone_boundary_cm-1": {"L": [62, 67, 67, 78, 79, 96, 98, 118, 128, 129, 137, 138, 163, 173, 188, 189, 190, 190, 192, 216, 226, 230, 240, 246, 247, 263, 286, 299, 305, 305, 310, 329, 334, 343, 350, 353, 366, 369, 416, 419, 420, 422, 428, 429, 444, 459, 462, 465, 470, 484, 508, 519, 554, 562, 571, 575, 580, 585, 586, 598, 600, 618, 621, 689, 695, 696], "X": [69, 69, 83, 83, 88, 89, 113, 118, 118, 118, 149, 152, 178, 179, 194, 195, 195, 198, 198, 201, 202, 202, 210, 219, 271, 271, 285, 285, 303, 303, 308, 320, 332, 341, 359, 369, 380, 393, 393, 396, 428, 428, 436, 439, 439, 448, 463, 467, 467, 475, 502, 532, 560, 566, 566, 573, 578, 582, 582, 595, 605, 621, 658, 658, 696, 706]}, "dispersion_cm-1": {"(ζ, 0, 0)": {"ζ = 0": [0, 0, 0, 60, 60, 62, 90, 91, 111, 113, 113, 141, 143, 143, 182, 185, 185, 225, 227, 241, 241, 242, 243, 260, 260, 265, 290, 314, 316, 318, 318, 326, 326, 331, 339, 339, 362, 375, 403, 406, 406, 422, 429, 429, 440, 472, 476, 482, 482, 486, 514, 535, 547, 547, 565, 565, 575, 576, 579, 579, 612, 618, 618, 689, 689, 691], "ζ = 1/2*": [49, 49, 67, 69, 69, 88, 92, 104, 123, 126, 140, 140, 143, 162, 172, 173, 186, 215, 223, 223, 224, 234, 242, 245, 252, 275, 278, 303, 308, 310, 317, 322, 324, 329, 348, 351, 376, 384, 395, 403, 419, 426, 433, 434, 443, 458, 470, 472, 475, 480, 511, 526, 539, 553, 563, 574, 580, 588, 589, 593, 600, 607, 613, 682, 694, 699], "ζ = 1": [70, 70, 81, 83, 87, 88, 113, 116, 119, 120, 149, 150, 179, 179, 190, 196, 196, 199, 201, 202, 203, 204, 211, 218, 269, 269, 290, 292, 297, 297, 305, 306, 332, 334, 361, 363, 383, 388, 395, 404, 415, 430, 432, 440, 441, 441, 464, 470, 470, 471, 494, 508, 550, 559, 573, 578, 580, 582, 586, 591, 605, 611, 650, 656, 700, 705]}, "(ζ, ζ, 0)": {"ζ = 0": [0, 0, 0, 60, 60, 62, 90, 91, 111, 113, 113, 141, 143, 143, 182, 185, 185, 225, 227, 241, 241, 242, 243, 260, 260, 265, 290, 314, 316, 318, 318, 326, 326, 331, 339, 339, 362, 375, 403, 406, 406, 422, 429, 429, 440, 472, 476, 482, 482, 486, 514, 535, 547, 547, 565, 565, 575, 576, 579, 579, 612, 618, 618, 689, 689, 691], "ζ = 1/2*": [61, 65, 67, 72, 81, 90, 101, 112, 125, 133, 138, 146, 150, 169, 173, 175, 188, 198, 216, 222, 224, 227, 238, 243, 244, 272, 283, 293, 298, 305, 316, 320, 336, 338, 349, 356, 369, 382, 399, 414, 423, 424, 427, 429, 445, 459, 462, 468, 474, 477, 507, 523, 552, 556, 572, 574, 577, 580, 586, 587, 603, 613, 625, 685, 692, 700], "ζ = 1": [69, 69, 83, 83, 88, 89, 113, 118, 118, 118, 149, 152, 178, 179, 194, 195, 195, 198, 198, 201, 202, 202, 210, 219, 271, 271, 285, 285, 303, 303, 308, 320, 332, 341, 359, 369, 380, 393, 393, 396, 428, 428, 436, 439, 439, 448, 463, 467, 467, 475, 502, 532, 560, 566, 566, 573, 578, 582, 582, 595, 605, 621, 658, 658, 696, 706]}, "(ζ, ζ, ζ)": {"ζ = 0": [0, 0, 0, 60, 60, 62, 90, 91, 111, 113, 113, 141, 143, 143, 182, 185, 185, 225, 227, 241, 241, 242, 243, 260, 260, 265, 290, 314, 316, 318, 318, 326, 326, 331, 339, 339, 362, 375, 403, 406, 406, 422, 429, 429, 440, 472, 476, 482, 482, 486, 514, 535, 547, 547, 565, 565, 575, 576, 579, 579, 612, 618, 618, 689, 689, 691], "ζ = 1/4*": [45, 45, 61, 69, 70, 84, 94, 95, 119, 121, 138, 139, 142, 159, 177, 179, 181, 217, 218, 231, 233, 235, 244, 252, 253, 272, 280, 306, 309, 312, 317, 325, 330, 338, 343, 347, 367, 373, 411, 415, 416, 421, 426, 431, 444, 463, 471, 474, 476, 483, 522, 528, 531, 555, 567, 574, 578, 581, 584, 593, 607, 608, 619, 689, 692, 695], "ζ = 1/2": [62, 67, 67, 78, 79, 96, 98, 118, 128, 129, 137, 138, 163, 173, 188, 189, 190, 190, 192, 216, 226, 230, 240, 246, 247, 263, 286, 299, 305, 305, 310, 329, 334, 343, 350, 353, 366, 369, 416, 419, 420, 422, 428, 429, 444, 459, 462, 465, 470, 484, 508, 519, 554, 562, 571, 575, 580, 585, 586, 598, 600, 618, 621, 689, 695, 696]}}, "density_of_states": {"bin_width_cm-1": 40, "percent_of_modes": [0, 7, 6, 7, 8, 9, 4, 8, 7, 4, 9, 8, 3, 3, 10, 4, 1, 4]}, "mean_frequency_cm-1": 347, "mean_frequency_by_element_cm-1": {"Tb": 126, "Ru": 245, "O": 440}, "debye_temperature_of_the_mean_frequency_K": 667, "widest_gap_cm-1": 7, "branch_groups": [{"branches": 50, "range_cm-1": [0, 487], "kinetic_energy_percent": {"O": 53, "Tb": 24, "Ru": 23}}, {"branches": 16, "range_cm-1": [494, 706], "kinetic_energy_percent": {"O": 96}}], "zero_point_energy_meV_per_atom": 64.6, "vibrational_free_energy_meV_per_atom": {"50 K": 64, "100 K": 63, "200 K": 53, "298 K": 37, "600 K": -51, "1000 K": -223}, "vibrational_entropy_J_per_K_mol_atoms": {"50 K": 1.4, "100 K": 5.0, "200 K": 12.9, "298 K": 19.8, "600 K": 34.9, "1000 K": 47.1}, "isochoric_heat_capacity_J_per_K_mol_atoms": {"50 K": 3.0, "100 K": 7.8, "200 K": 15.3, "298 K": 19.3, "600 K": 23.2, "1000 K": 24.3}, "isochoric_specific_heat_at_298_K_J_per_g_K": 0.336, "mean_on_site_force_constant_N_per_m": {"Tb": 201, "Ru": 441, "O": 202}, "rms_displacement_along_one_axis_at_298_K_Å": {"Tb": 0.074, "Ru": 0.052, "O": 0.071}, "rms_displacement_along_one_axis_at_0_K_Å": {"Tb": 0.033, "Ru": 0.029, "O": 0.053}}, "ground_state": {"method": "r²SCAN", "program": "our DFT code", "energy_above_hull_meV_per_atom": 0, "magnetic_order_without_4f_moments": "antiferromagnetic", "kind_of_order_is_decided_in_this_method": false}, "notes_on_the_results": {"notes": ["With so small a gap the electrons are smeared by 0.15 eV, as a metal's are, which can put some of them across it.", "The band gap in r²SCAN is too small for Born charges, so the LO–TO splitting is left out near Γ, and the top of each band of modes may be too low. So may the highest frequency, and any gap between the bands may be too wide or not be real.", "The zone's boundary is listed only where a wave doubles the cell. The softest mode there has 99% of its kinetic energy on Tb, and moves the atoms mostly across the wavevector. Tb moves furthest.", "The forces are those of its calculated antiferromagnetic order at 0 K.", "The remaining notes are on the crystal's structure and ground state.", "The magnetic order is undecided, since the states that were compared may fill their orbitals differently.", "In its magnetic order, a distortion shifts atoms by up to 0.02 Å, which is averaged out in the structure that is given.", "Without a U, the gap in r²SCAN of a compound with moments on an open d shell can be several times too narrow.", "The ground state leaves out spin–orbit coupling, which is strong on Ru, and can change or remove the moments, and with them the order and any gap."]}, "run_times": {"this_property": ["Our DFT code, r²SCAN single point, 82 runs (spin-polarised): from 97 s (44 atoms, 108 k-points) to 8.6 min (88 atoms, 54 k-points) on 16 vCPUs (Intel Xeon), summing to 6.8 h.", "phonopy, phonon spectrum and thermal properties from given force constants (22 atoms): 2 s on 4 vCPUs (AMD EPYC).", "phonopy, phonon density of states from given force constants (22 atoms): 1 s on 4 vCPUs (AMD EPYC).", "phonopy, phonon dispersion from given force constants (22 atoms): 1 s on 4 vCPUs (AMD EPYC).", "Together these used 108 vCPU-hours."]}}